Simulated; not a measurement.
{"formula": "GdOsB4", "space_group": "Pbam", "property": "plasma frequency and Fermi velocity", "method": {"name": "r²SCAN", "program": "The DFT code and BoltzTraP2 26.3.1", "known_error": "In our tests on 28 metals, its plasma frequencies missed the measured ones by 13% in the median and were mostly too high, most of all in the magnets Fe and FeSn, at 1.7 and 2.6 times the measured."}, "notes": ["BoltzTraP2 interpolated the bands from 976 irreducible k-points. The sums over the Fermi surface are at 300 K, without spin–orbit coupling. The plasma frequency is Drude's, unscreened. All electrons are taken to have one mean free path λ, which isn't calculated. Correlations that make electrons heavier are left out.", "These are the figures of the magnetic order that is given, and can change much with that order.", "The remaining notes are on the crystal's structure and ground state.", "r²SCAN can choose the wrong magnetic order in a metal."], "caution": "The crystal's structure or ground state is in some doubt; see the notes after the results.", "structure": {"cell": {"a": 5.985, "b": 11.583, "c": 3.581}, "sites": [["Gd", "4g", 0.1276, 0.1501, 0], ["Os", "4g", 0.1398, 0.407, 0], ["B", "4h", 0.0254, 0.6904, 0.5], ["B", "4h", 0.1118, 0.5462, 0.5], ["B", "4h", 0.1378, 0.9697, 0.5], ["B", "4h", 0.2131, 0.8149, 0.5]], "relaxed_in": "r²SCAN", "starting_structure": "a calculated one from the Materials Project"}, "values": {"plasma_frequency_eV": 2.76, "rms_fermi_velocity_1e5_m_per_s": 4.65, "resistivity_times_mean_free_path_1e-16_ohm_m2": 31.8, "lowest_plasma_frequency_eV": 2.48, "highest_plasma_frequency_eV": 2.9, "resistivity_times_mean_free_path_along_best_axis_1e-16_ohm_m2": 27.8, "resistivity_times_mean_free_path_along_worst_axis_1e-16_ohm_m2": 38.2}, "ground_state": {"method": "r²SCAN", "program": "dft", "energy_above_hull_meV_per_atom": 0, "magnetic_order": "antiferromagnetic", "kind_of_order_is_decided_in_this_method": false}, "notes_on_the_results": {"notes": ["The plasma frequency is 2.90 eV along a, 2.87 along b and 2.48 along c, with a root mean square of 2.76. On their own k-mesh, these sums have 0.14 states per eV and atom at the Fermi level.", "The resistivity times λ is 27.8 × 10⁻¹⁶ Ω m² along a, 31.0 along b and 38.2 along c, with a harmonic mean of 31.8.", "The remaining notes are on the crystal's structure and ground state.", "The magnetic order is undecided, since the lowest states are too close to rank with confidence."]}, "run_times": {"this_property": ["r²SCAN single point with band energies, 9 runs (24 atoms, 360 k-points, spin-polarised): from 62 s (bands at 64 k-points) to 2.4 min (bands at 320 k-points) on 16 vCPUs (AMD EPYC), summing to 17 min.", "BoltzTraP2, band interpolation and Boltzmann transport, 4 runs (24 atoms, 14 bands): from 4 s (64 irreducible k-points) to 8 s (976 irreducible k-points) on 4 vCPUs (Intel Xeon), summing to 23 s.", "Together these used 4.6 vCPU-hours."]}}